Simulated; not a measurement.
{"formula": "La4P3Cl", "space_group": "Cmmm", "property": "plasma frequency and Fermi velocity", "method": {"name": "r²SCAN+rVV10", "program": "The DFT code and BoltzTraP2 26.3.1", "known_error": "In our tests on 28 metals, its plasma frequencies missed the measured ones by 13% in the median and were mostly too high, most of all in the magnets Fe and FeSn, at 1.7 and 2.6 times the measured."}, "notes": ["BoltzTraP2 interpolated the bands from 3048 irreducible k-points. The sums over the Fermi surface are at 300 K, without spin–orbit coupling. The plasma frequency is Drude's, unscreened. All electrons are taken to have one mean free path λ, which isn't calculated. Correlations that make electrons heavier are left out."], "values": {"plasma_frequency_eV": 3.66, "rms_fermi_velocity_1e5_m_per_s": 5.99, "resistivity_times_mean_free_path_1e-16_ohm_m2": 23.1, "lowest_plasma_frequency_eV": 3.38, "highest_plasma_frequency_eV": 3.8, "resistivity_times_mean_free_path_along_best_axis_1e-16_ohm_m2": 21.4, "resistivity_times_mean_free_path_along_worst_axis_1e-16_ohm_m2": 25.6}, "structure": {"cell": {"a": 8.509, "b": 11.988, "c": 4.239}, "sites": [["La", "4g", 0.2645, 0, 0], ["La", "4j", 0, 0.2558, 0.5], ["P", "2c", 0.5, 0, 0.5], ["P", "4e", 0.25, 0.25, 0], ["Cl", "2d", 0, 0, 0.5]], "relaxed_in": "r²SCAN+rVV10", "starting_structure": "a calculated one from the Alexandria database"}, "ground_state": {"method": "r²SCAN+rVV10", "program": "dft", "energy_above_hull_meV_per_atom": 0, "magnetic_order": "none"}, "notes_on_the_results": {"notes": ["The plasma frequency is 3.80 eV along c, 3.78 along b and 3.38 along a, with a root mean square of 3.66. On their own k-mesh, these sums have 0.39 states per eV and atom at the Fermi level.", "The resistivity times λ is 21.4 × 10⁻¹⁶ Ω m² along c, 22.6 along b and 25.6 along a, with a harmonic mean of 23.1."]}, "run_times": {"this_property": ["r²SCAN+rVV10 single point with band energies, 10 runs (8 atoms, 224 k-points): from 6 s (bands at 168 k-points) to 42 s (bands at 1,524 k-points) on 16 vCPUs, summing to 3.2 min.", "BoltzTraP2, band interpolation and Boltzmann transport, 5 runs (8 atoms, 3 bands): from 2 s (64 irreducible k-points) to 74 s (3,048 irreducible k-points) on 4 vCPUs (AMD EPYC), summing to 88 s.", "Together these used 57 vCPU-minutes."]}}